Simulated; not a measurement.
{"material": "amorphous Si₉₅B₅ oxide", "nominal_atomic_percent": {"B": 1.68, "O": 66.39, "Si": 31.93}, "how_its_cells_were_made": "The learned potential PET-MAD-S 1.6 cooled 6 melts of about 101 atoms (starting temperature 4400 to 4500 K) at 97 to 120 K/ps, with its pressure corrected to DFT's, to 45% of their starting temperature, and then to 300 K in a few ps. VASP, in r²SCAN+rVV10 without spin, then relaxed each glass's atoms and volume at 0 K. Springs kept the hot anions from pairing. So fast a quench leaves more disorder than a real glass has, and the composition may really crystallise or unmix.", "cells": 6, "density": {"method": "The volume that VASP's r²SCAN+rVV10 gave after the learned potential's quench.", "known_error": "It was 4% from the measured density (root mean square) in 45 oxide glasses and dense films.", "g_per_cm3": 2.24}, "thermal_conductivity": {"method": "Calculated by the harmonic theory of Allen and Feldman, in r²SCAN+rVV10 without spin, by our plane-wave PAW DFT code. That relaxed each cell's atoms again at its volume, to 0.003 eV/Å, and found its force constants by perturbation theory, at 500 eV and Γ. They were interpolated to 4×4×4 wavevectors, with the long-ranged forces of the Born charges. A mode's diffusivity sums its couplings to the others by the heat flux, and we gave that sum's delta function a Gaussian's standard deviation of 1.5 meV, which is four spacings of the lower half of the modes. The modes have Bose–Einstein statistics, and the structure is frozen at every temperature. Anharmonicity, the long free paths of sound waves, any electrons' heat and a film's interfaces are left out.", "known_error": "It usually reads low, and it failed its check on films. For about 55 bulk oxide glasses at room temperature, it gave a median 0.8 of the measured value, and 0.65 to 1.1 for eight in ten. About a quarter of those were measured as diffusivities, which we multiplied by our own heat capacities. For 19 oxide and nitride films the median was 0.8 too, but that range was 0.5 to 1.6, and it predicted the changes between one laboratory's films no better than assuming none. In–Zn and In–Ga–Zn oxides read 0.45 to 0.75, and no oxide of Hf or Zr could be checked. Other temperatures are nearly unchecked, and the cold values can be much lower still, as Si₃N₄'s was at 100 K.", "numerical_tests": "In tests on three to fourteen oxide cells each, other k-points, a higher cutoff or HSE06 moved the value at 300 K by under 2%. Twice the atoms moved Al₂O₃'s by 2%, and SiO₂'s by −1 ± 8%. VASP's force constants, with our own sum, agreed within 3% in two cells.", "at_300_k_w_per_m_k": 0.954, "its_standard_error_over_the_cells": 0.03, "by_cell_at_300_k_w_per_m_k": {"1": 0.876, "2": 1.04, "3": 0.95, "4": 0.846, "5": 0.95, "6": 1.06}, "thermal_diffusivity_at_300_k_mm2_per_s": 0.578, "by_temperature_w_per_m_k": {"100 K": 0.471, "150 K": 0.657, "200 K": 0.787, "250 K": 0.882, "300 K": 0.954, "400 K": 1.05, "500 K": 1.11, "600 K": 1.16}}, "minimum_thermal_conductivity": {"method": "Cahill and Pohl's formula, for comparison, with the speeds of sound from Voigt's averages of VASP's r²SCAN+rVV10 elastic constants. For those a learned potential proposed how the ions follow a strain.", "known_error": "For about 75 oxides and nitrides, the value at 300 K was a median 1.0 times the measured one, and 0.7 to 1.6 for eight in ten. Such cells' Young's moduli average about a fifth under the measured ones, so the speeds are probably a tenth low.", "longitudinal_and_transverse_speeds_km_per_s": [5.72, 3.44], "at_300_k_w_per_m_k": 1.0, "at_high_temperature_w_per_m_k": 1.2}, "thermodynamics": {"method": "Our harmonic sums over the same r²SCAN+rVV10 modes of our DFT code, at constant volume.", "known_error": "They weren't checked against measurements. They leave out anharmonicity, expansion, the glass transition and the configurational entropy.", "heat_capacity_j_per_g_k": {"100 K": 0.259, "150 K": 0.408, "200 K": 0.535, "250 K": 0.643, "300 K": 0.735, "400 K": 0.878, "500 K": 0.977, "600 K": 1.04}, "vibrational_entropy_at_300_k_j_per_k_and_mole_of_atoms": 13.8, "zero_point_energy_mev_per_atom": 106.0}, "vibrations": {"method": "Our sums over the same harmonic r²SCAN+rVV10 modes and Allen–Feldman diffusivities of our DFT code, with the cells pooled. A participation ratio is 1 where all atoms share a mode's energy equally.", "known_error": "They weren't checked against measurements. In four cells of various glasses, VASP's wavenumbers agreed within about 5 cm⁻¹ (root mean square). So small a cell describes the lowest band poorly, and overstates a localised mode's participation ratio.", "columns": ["per cent of the modes", "their mean diffusivity in mm²/s", "per cent of the conductivity at 300 K", "their mean participation ratio at Γ", "per cent of the infrared intensity at Γ, by the Born charges of every cell"], "by_wavenumber_per_cm": {"0 to 100": [6.1, 0.985, 17.6, 0.5, 0.0], "100 to 200": [10.8, 0.898, 27.4, 0.52, 0.1], "200 to 300": [11.3, 0.674, 20.1, 0.49, 0.5], "300 to 400": [13.2, 0.506, 15.8, 0.49, 3.3], "400 to 500": [11.9, 0.335, 8.3, 0.46, 10.4], "500 to 600": [4.8, 0.325, 2.7, 0.43, 2.5], "600 to 700": [5.1, 0.396, 2.8, 0.35, 2.0], "700 to 800": [6.3, 0.351, 2.5, 0.3, 3.4], "800 to 900": [7.2, 0.182, 1.2, 0.24, 5.9], "900 to 1000": [4.2, 0.056, 0.2, 0.1, 11.7], "1000 to 1100": [8.1, 0.163, 0.6, 0.19, 40.2], "1100 to 1200": [7.2, 0.26, 0.7, 0.23, 13.0], "1200 to 1300": [2.7, 0.222, 0.2, 0.13, 2.8], "1300 to 1400": [0.6, 0.08, 0.0, 0.03, 2.6], "1400 to 1500": [0.5, 0.08, 0.0, 0.03, 1.7]}}, "dielectric_response": {"method": "Perturbation theory in r²SCAN+rVV10 by our DFT code, on a shifted 2×2×2 mesh, with the ions' part from the harmonic modes at Γ. One soft mode can dominate that part in a cell, so these are medians over every cell.", "known_error": "These weren't themselves checked against measurements. In 356 oxide cells both constants were a median 2% above those of a method in VASP, whose static constant erred by about 25% against measured oxides. That one was 1.6 to 1.8 times too high for five of nine films with much La or Zr, and only 0.4 to 0.6 of the four highest measured constants, those of Nb₂O₅, SrTa₂O₆, LaLuO₃ and a bismuth borate.", "electronic_dielectric_constant": 2.17, "static_dielectric_constant": 3.87, "mean_born_charges_e": {"B": 2.19, "O": -1.6, "Si": 3.2}}, "run_times": ["r²SCAN+rVV10 relaxation, perturbation theory with a field and Allen–Feldman sums in our DFT code, 6 runs (99 to 101 atoms): 391 to 493 s each on 16 vCPUs (AMD EPYC)."]}